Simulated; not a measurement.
{"formula": "Sr2Mg2P3", "space_group": "C2/m", "property": "electronic permittivity and Born charges", "method": {"name": "HSE06 perturbation theory, with the ions held, on the structure from r²SCAN", "program": "dft", "known_error": "In our tests of HSE06 on 19 crystals without moments, the electronic permittivity was typically 2% from the measured one, and at worst 35% too low."}, "notes": ["The indices and the reflectance, at normal incidence, hold well below the gap and above the vibrations, and the polarisability is by Clausius and Mossotti's relation. A single permittivity is a mean over directions, and the single index and the reflectance follow from the mean electronic permittivity. The principal indices are listed lowest first, and the birefringence is their spread.", "Tensors have x along a and y in the plane of a and b, and a Born tensor is that of the atom at its site's listed position, with a row for each direction of the field. An element's sites are numbered in the structure's order.", "The structure's stability wasn't tested in HSE06."], "caution": "Some of these results are doubtful; see the notes after them.", "structure": {"cell": {"a": 16.12, "b": 4.31, "c": 12.034, "beta": 126.3}, "sites": [["Sr", "4i", 0.1151, 0, 0.4643], ["Sr", "4i", 0.2285, 0, 0.8295], ["Mg", "4i", 0.0883, 0, 0.1552], ["Mg", "4i", 0.4604, 0, 0.1834], ["P", "4i", 0.1152, 0, 0.9633], ["P", "4i", 0.3481, 0, 0.6992], ["P", "4i", 0.4326, 0, 0.3856]], "relaxed_in": "r²SCAN", "starting_structure": "a calculated one from the Alexandria database"}, "values": {"electronic_permittivity": 7.28, "refractive_index": 2.7, "principal_refractive_indices": [2.66, 2.67, 2.761], "birefringence": 0.101, "reflectance_below_the_gap": 0.211, "electronic_polarisability_Å3_per_formula_unit": 27.2, "electronic_permittivity_tensor": [[7.16, 0, 0.11], [0, 7.07, 0], [0.11, 0, 7.59]], "born_charges_e": [{"site": "Sr1", "mean": 2.41, "tensor": [[2.55, 0, -0.01], [0, 2.47, 0], [-0.1, 0, 2.21]]}, {"site": "Sr2", "mean": 2.43, "tensor": [[2.56, 0, 0.15], [0, 2.19, 0], [0.53, 0, 2.54]]}, {"site": "Mg1", "mean": 1.73, "tensor": [[1.76, 0, -0.13], [0, 1.83, 0], [-0.22, 0, 1.6]]}, {"site": "Mg2", "mean": 1.73, "tensor": [[1.64, 0, 0.02], [0, 1.75, 0], [-0.32, 0, 1.8]]}, {"site": "P1", "mean": -3.04, "tensor": [[-3.05, 0, -0.09], [0, -2.89, 0], [-0.06, 0, -3.17]]}, {"site": "P2", "mean": -2.95, "tensor": [[-3.22, 0, -0.06], [0, -2.98, 0], [0.01, 0, -2.64]]}, {"site": "P3", "mean": -2.32, "tensor": [[-2.24, 0, 0.11], [0, -2.38, 0], [0.17, 0, -2.33]]}]}, "ground_state": {"method": "r²SCAN", "program": "dft", "energy_above_hull_meV_per_atom": 32, "magnetic_order": "none"}, "notes_on_the_results": {"notes": ["Those differ slightly, which adds to the error of any difference between the runs, and can by itself fail a check.", "The field's first k-mesh was too coarse, so HSE06's response is from a finer one.", "Where the gap without exact exchange is narrow or closed, as it is here, HSE06's electronic permittivity can be far off.", "The remaining notes are on the crystal's structure and ground state.", "At its size, the gap in r²SCAN is typically 20 to 40% too narrow, by our tests, and can be under half the real one."]}, "run_times": {"this_property": ["HSE06 single point (14 atoms, 30 k-points): 12 s on 16 vCPUs (AMD EPYC).", "HSE06 DFPT permittivity and Born charges with their ground state (14 atoms, 30 k-points): 14 min on 32 vCPUs (AMD EPYC).", "r²SCAN DFPT permittivity and Born charges with their ground state (14 atoms, 30 k-points): 59 s on 16 vCPUs (AMD EPYC).", "r²SCAN DFPT permittivity and Born charges with their ground state (14 atoms, 81 k-points, 375-point k-mesh for the density and further k-points of its own for the field's response): 1.7 min on 16 vCPUs (AMD EPYC).", "HSE06 DFPT permittivity and Born charges with their ground state (14 atoms, 108 k-points, further k-points of its own for the field's response): 3.6 min on 32 vCPUs (AMD EPYC).", "Together these used 10 vCPU-hours."]}}